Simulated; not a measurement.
{"formula": "TaO2", "space_group": "P2_1/c", "property": "surface energy and band edges", "of": {"face": "(1 1 -1)", "termination": "O, with O at 0.17 Å and Ta at 1.43 Å beneath it as cut"}, "method": {"name": "r²SCAN on a slab, with HSE06 for the band edges that are marked so", "program": "dft", "known_error": "In our tests on ten faces, ionisation energies were on average 0.4 eV off in HSE06 and 0.8 in r²SCAN, and up to 1.1 and 1.7 too low (MgO), and seven faces' affinities 0.3 and 0.4 eV off on average, and up to 0.9 and 1.2; the surface energy is untested."}, "notes": ["The band edges given are the crystal's own.", "The surface stress is rough: in our test on one face of a metal, it went from 0.8 to 1.9 N/m with the mesh and the thickness.", "The cut breaks 9.8 Ta–O (1.95 to 2.01 Å) bonds per nm², for the two new faces together.", "The slab is bare and stoichiometric. A learned potential (PET-OMat) chose its cut and starting positions, from which r²SCAN relaxed it, with its middle held. A reconstruction may have been missed.", "The values leave out spin–orbit coupling."], "caution": "Some of these results are doubtful; see the notes after them.", "structure": {"cell": {"a": 5.687, "b": 4.851, "c": 5.69, "beta": 116.92}, "sites": [["Ta", "4e", 0.2314, 0.0211, 0.2188], ["O", "4e", 0.126, 0.7295, 0.4047], ["O", "4e", 0.4053, 0.1982, 0.6078]], "relaxed_in": "r²SCAN", "starting_structure": "a calculated one from the Open Quantum Materials Database", "slab": {"atoms": 60, "thickness_A": 17.1, "surface_cell": {"a": 5.95, "b": 7.47, "gamma": 66.6}}}, "values": {"surface_energy_J_per_m2": 1.33, "ionisation_energy_eV": 3.87, "electron_affinity_eV": 3.58, "ionisation_energy_hse06_eV": 4.18, "electron_affinity_hse06_eV": 3.24, "work_function_eV": 3.24, "gap_at_face_eV": 0.0, "tensile_surface_stress_averaged_over_directions_N_per_m": -0.3, "outer_atoms_move_out_from_slab_middle_A": {"O": -0.2}}, "ground_state": {"method": "r²SCAN", "program": "dft", "energy_above_hull_meV_per_atom": 40, "magnetic_order": "none"}, "notes_on_the_results": {"notes": ["The face has states of its own at the Fermi level. Moments or a larger reconstruction could open a gap and lower the energy.", "In the slab's middle the Fermi level lies 0.3 eV above the crystal's gap. In a thick crystal, charge would pass between the face and the inside and bend the bands, so the ionisation energy and the affinity may be too high by about as much.", "HSE06 was run on a mesh that is coarse for a slab with no gap, so its band edges are less sure.", "The surface stress isn't converged with thickness: a thinner slab gives -0.6 N/m.", "The remaining notes are on the crystal's structure and ground state.", "In r²SCAN, a gap as narrow as this crystal's is often half the real one, or less."]}, "run_times": {"this_property": ["The learned potential PET-OMat, first guess at the structure, which DFT may not use (12 atoms): 11 s on 4 vCPUs (AMD EPYC).", "The learned potential PET-OMat, screening and relaxations of candidate slabs, 3 runs (at most 128 atoms): from 89 s (1 face) to 13 min (12 faces) on 16 vCPUs (AMD EPYC), summing to 16 min.", "r²SCAN relaxation in a fixed cell, 6 runs (cell with vacuum): from 21 s (48 atoms, 20 k-points, 4 steps) to 59 s (60 atoms, 35 k-points, 9 steps) on 16 vCPUs (AMD EPYC), summing to 3.7 min.", "r²SCAN single point, 7 runs: from 9 s (36 atoms, 30 k-points, cell with vacuum) to 82 s (60 atoms, 80 k-points, cell with vacuum) on 16 vCPUs, summing to 3.7 min.", "r²SCAN single point, 3 runs: from 12 s (12 atoms, 210 k-points) to 48 s (36 atoms, 12 k-points, cell with vacuum) on 4 vCPUs, summing to 73 s.", "HSE06 single point with band energies (12 atoms, 126 k-points, bands at 2 k-points): 17 s on 16 vCPUs (AMD EPYC).", "HSE06 single point (12 atoms, 126 k-points): 59 s on 16 vCPUs (AMD EPYC).", "r²SCAN single point with band energies (12 atoms, 126 k-points, bands at 1 k-point): 12 s on 4 vCPUs (Intel Xeon).", "r²SCAN single point with band energies (48 atoms, 30 k-points, bands at 28 k-points, cell with vacuum): 35 s on 16 vCPUs (AMD EPYC).", "HSE06 single point, 2 runs (36 atoms, 12 k-points, cell with vacuum): 58 to 87 s each on 16 vCPUs (AMD EPYC).", "Together these used 7.5 vCPU-hours.", "These runs were for 3 cuts of its faces together."]}}